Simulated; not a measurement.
{"formula": "MgTi2O5", "space_group": "Cmcm", "property": "point defect", "of": {"defect": "Cl on O's site", "site": ["O", "8f", 0, 0.0465, 0.113]}, "method": {"name": "HSE06 supercell at one k-point, with the atoms held where r²SCAN left them after a search in PBEsol, and corrected for its size", "program": "VASP 6.6.1, with our DFT code for the band gap and the permittivities, and pydefect 0.10.1 for the correction", "known_error": "Twenty donors' levels were 0.13 eV from measured ones on average, but the eight deeper than 0.1 eV were 0.3 off and the worst 1.2."}, "notes": ["Only the nearest neighbours are listed, so longer bonds may be left out.", "In such a compound of Ti, HSE06's gap may be too wide as well as too narrow, and the levels' depths err with it.", "The remaining notes are on the crystal's structure and ground state.", "In a wide-gap oxide of Ti, V, Nb, Ta, Mo or W, the gap in r²SCAN is typically 0 to 15% below the measured edge of absorption, by our tests."], "caution": "Some of these results are doubtful; see the notes after them.", "structure": {"cell": {"a": 3.729, "b": 9.725, "c": 10.015}, "sites": [["Mg", "4c", 0, 0.196, 0.25], ["Ti", "8f", 0, 0.1328, 0.5672], ["O", "4c", 0, 0.7832, 0.25], ["O", "8f", 0, 0.0465, 0.113], ["O", "8f", 0, 0.3137, 0.0623]], "relaxed_in": "r²SCAN", "starting_structure": "a calculated one from the Materials Project"}, "values": {"host_band_gap_eV": 4.48, "stable_charges": [1, 0], "further_charges_may_be_stable": true, "transition_levels": [{"charges": "+1/0", "above_valence_band_eV": 4.03, "below_conduction_band_eV": 0.45}]}, "ground_state": {"method": "r²SCAN", "program": "our DFT code", "energy_above_hull_meV_per_atom": 0, "magnetic_order": "none"}, "notes_on_the_results": {"notes": ["Charges from +1 to −1 were calculated, in a supercell of 80 atoms whose images lie 9.7 Å apart. There, at one mean-value k-point, away from Γ, VASP relaxed ten defect structures with PBEsol, and then, with r²SCAN, the best at each charge that the defect held. A relaxation stops, often at its first step in the second functional, once it is predicted to gain under 4 meV more in the first or 8 meV in the second, and that gain is counted. One that runs out of steps may have up to 50 meV left. The size correction (after Kumagai and Oba) uses a static permittivity of 19 to 27 by axis. Of three sites it is on the one that is lowest at a charge of +1, by 0.10 and 0.82 eV in PBEsol. Its other charges were started only there, and on another site its levels may differ.", "VASP then ran HSE06 on two of the defect's structures and on the perfect cell, with the atoms held. Those are the states that were stable in r²SCAN or might become so, and the hybrid hasn't tested any other charge. The valence-band top is the perfect cell's highest level, moved by r²SCAN's step from its k-point to the true top, and the gap of 4.5 eV is HSE06's by our DFT code.", "As the Fermi level rises through the gap, the defect's charge goes from +1 to 0. (+1/0) lies 4.03 eV above the valence-band top and 0.45 eV below the conduction-band bottom. No negative state was found to be stable in the gap (but no starting structure put a second electron into the first one's distortion).", "Counting from the valence-band top, the study from r²SCAN's energies, in the same gap, has (+1/0) at 3.97 eV. That study's energy at a charge of 0 isn't plain r²SCAN's, whose self-interaction tends to spread a carrier. The trapped electron's energy is taken from its orbital, as calculated in the same structure without that carrier.", "At a charge of +1, it has 1 Mg at 2.31 Å, 2 Ti at 2.32 to 2.53 Å and 4 O at 2.68 to 2.79 Å, where O had 2 Ti at 1.80 to 1.99 Å, 1 Mg at 2.00 Å and 3 O at 2.44 to 2.90 Å, and lies 0.9 Å off the site. At a charge of 0, with one unpaired electron and 80% of the atoms' spin on one Ti, it has 1 Mg at 2.31 Å, 2 Ti at 2.34 to 2.53 Å and 3 O at 2.69 to 2.78 Å, where O had 2 Ti at 1.80 to 1.99 Å, 1 Mg at 2.00 Å and 2 O at 2.44 to 2.74 Å, and lies 0.9 Å off the site.", "At a charge of 0, HSE06 leaves a force of 0.9 eV/Å, net of any in the perfect cell, on an atom, so that state might gain up to some tenths of an eV by relaxing. With self-interaction taken out, the study in r²SCAN traps an electron 0.52 eV from the conduction-band bottom, at a charge of 0. Methods can differ by half an eV or more on such a carrier, even on one structure."]}, "run_times": {"this_property": ["Our DFT code, r²SCAN single point (16 atoms, 48 k-points): 5 s on 4 vCPUs (AMD EPYC).", "Our DFT code, HSE06 single point with band energies (16 atoms, 30 k-points, bands at 3 k-points): 40 s on 16 vCPUs (AMD EPYC).", "Our DFT code, r²SCAN single point with band energies (16 atoms, 108 k-points, bands at 4 k-points): 7 s on 4 vCPUs (AMD EPYC).", "Our DFT code, r²SCAN DFPT Γ-point phonons, permittivity and Born charges with their ground state (16 atoms, 48 k-points, further k-points of its own for the field's response): 28 s on 16 vCPUs (AMD EPYC).", "pydefect, finite-size charge corrections, 13 runs: 1 to 4 s each on 4 vCPUs (AMD EPYC), summing to 34 s.", "Its runs, timed or not, include those on the perfect crystal, and the semilocal search for the defect's structures."]}}